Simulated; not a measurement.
{"formula": "Ca2Zn2P3", "space_group": "C2/m", "property": "lattice thermal conductivity", "of": {"temperature_K": 300}, "method": {"name": "the phonons' Boltzmann equation with three-phonon, four-phonon and isotope scattering, and wave-like tunnelling between branches, on forces from r²SCAN", "program": "The DFT code, phono3py 4.13 and FourPhonon 1.3, with our own scripts for the force constants", "known_error": "In our test of r²SCAN near 300 K on 44 crystals that are bonded in three dimensions, it lay typically 13% above single crystals' measured values and 50% above polycrystals', and one in ten was off by a factor of 2."}, "notes": ["The crystal is taken as perfectly ordered, and any mixing of its elements on one kind of site, as in a solid solution, would usually lower the conductivity, and greatly if their masses differ widely.", "The conductivity is a mean over directions, for the perfect lattice as it is at 0 K, whether or not that survives to this temperature.", "The force constants were fitted to the forces in 100 randomly displaced supercells, with Born charges found by perturbation theory with r²SCAN.", "The strongest bonds set the cubic forces' share, which says little of a loosely held atom.", "The carriers' medians are weighted by the heat that each mode carries, and that of the free path needn't be the product of the other two. These medians follow whichever modes still carry the heat, so more scattering can raise them.", "The carriers' speed along a direction is only its part that way, and the figures that name no direction are of the mean.", "Branches are counted from the lowest at each wavevector.", "The phonons' mesh has 450 wavevectors, and a listed mode's share of the heat is that of all its equivalent wavevectors together. The modes nearest Γ also stand for the longer waves that the mesh misses, so their shares, and those of the lowest frequencies, depend on the mesh.", "Tunnelling between branches is in the conductivity, and is left out of the shares of the heat and of the medians.", "An element's sites are numbered in the order in which the structure lists them.", "Wavevectors q are in the reciprocal axes of the conventional cell."], "values": {"conductivity_W_per_m_K": 3.1, "conductivity_by_axis_W_per_m_K": {"a": 2.4, "b": 4.4, "c": 2.8}, "principal_conductivities_W_per_m_K": [2.1, 2.8, 4.4], "isotopically_pure_conductivity_W_per_m_K": 3.2, "conductivity_in_100_nm_grains_W_per_m_K": 2.2, "conductivity_by_axis_within_one_100_nm_grain_W_per_m_K": {"a": 1.7, "b": 3.3, "c": 1.9}, "frequency_below_which_heat_is_carried_in_100_nm_grains_cm-1": {"50%": 70, "90%": 178}, "percent_of_heat_by_the_lowest_three_branches_in_100_nm_grains": 61, "lattice_thermal_diffusivity_mm2_per_s": 1.6, "isochoric_heat_capacity_MJ_per_m3_K": 1.92, "heat_carriers": {"median_free_path_nm": 32, "median_speed_km_per_s": 3.0, "median_lifetime_ps": 9.5, "percent_of_heat_capacity_that_carries_half_the_heat": 0.61}, "heat_carriers_along_the_best_direction": {"median_speed_km_per_s": 2.0, "median_lifetime_ps": 6.7, "percent_of_heat_capacity_that_carries_half_the_heat": 0.85}, "heat_carriers_along_the_worst_direction": {"median_speed_km_per_s": 2.0, "median_lifetime_ps": 11, "percent_of_heat_capacity_that_carries_half_the_heat": 0.3}, "frequency_below_which_heat_is_carried_cm-1": {"50%": 55, "90%": 158}, "percent_of_heat_by_frequency_cm-1": {"0 to 40": 26, "40 to 60": 31, "60 to 80": 14, "80 to 100": 9, "100 to 120": 5, "120 to 140": 3, "140 to 160": 3, "160 to 180": 3, "180 to 200": 2, "over 200": 4}, "percent_of_heat_by_branch": {"1": 20, "2": 25, "3": 27, "4": 3, "5": 5, "6": 2, "7 to 42": 19}, "modes_that_carry_the_most_heat": [{"branch": 3, "at": "q = (0, 0, 1/5)", "equivalent_wavevectors": 2, "frequency_cm-1": 44, "speed_km_per_s": 5.8, "lifetime_ps": 36, "percent_of_heat": 5.6}, {"branch": 3, "at": "q = (0, 1/15, 0)", "equivalent_wavevectors": 2, "frequency_cm-1": 34, "speed_km_per_s": 6.1, "lifetime_ps": 42, "percent_of_heat": 5.0}, {"branch": 3, "at": "q = (1/3, 0, −1/5)", "equivalent_wavevectors": 2, "frequency_cm-1": 46, "speed_km_per_s": 5.8, "lifetime_ps": 17, "percent_of_heat": 2.7}, {"branch": 3, "at": "q = (0, 1/15, 1/5)", "equivalent_wavevectors": 4, "frequency_cm-1": 55, "speed_km_per_s": 5.5, "lifetime_ps": 11, "percent_of_heat": 2.5}, {"branch": 3, "at": "q = (1/3, 1/15, −1/5)", "equivalent_wavevectors": 4, "frequency_cm-1": 54, "speed_km_per_s": 5.4, "lifetime_ps": 11, "percent_of_heat": 2.4}, {"branch": 2, "at": "q = (0, 1/15, 1/5)", "equivalent_wavevectors": 4, "frequency_cm-1": 33, "speed_km_per_s": 3.5, "lifetime_ps": 24, "percent_of_heat": 2.2}, {"branch": 2, "at": "q = (1/3, 1/15, −1/5)", "equivalent_wavevectors": 4, "frequency_cm-1": 35, "speed_km_per_s": 3.7, "lifetime_ps": 21, "percent_of_heat": 2.1}, {"branch": 2, "at": "q = (1/3, 0, −1/5)", "equivalent_wavevectors": 2, "frequency_cm-1": 28, "speed_km_per_s": 3.6, "lifetime_ps": 28, "percent_of_heat": 1.7}], "heat_capacity_weighted_anharmonic_linewidth_percent_of_frequency": 2.1, "cubic_forces_at_classical_thermal_displacements_percent_of_harmonic": 21, "four_phonon_percent_of_heat_carrying_phonons_scattering": 6, "tunnelling_percent_of_conductivity": 8}, "structure": {"cell": {"a": 15.193, "b": 4.037, "c": 11.211, "beta": 126.17}, "sites": [["Ca", "4i", 0.1105, 0, 0.4558], ["Ca", "4i", 0.2314, 0, 0.8328], ["Zn", "4i", 0.0904, 0, 0.1544], ["Zn", "4i", 0.4582, 0, 0.1863], ["P", "4i", 0.1159, 0, 0.9626], ["P", "4i", 0.3464, 0, 0.6977], ["P", "4i", 0.4259, 0, 0.3814]], "relaxed_in": "r²SCAN", "starting_structure": "a calculated one, made by putting other elements into a structure from the Materials Project or the Crystallography Open Database and relaxing it with the learned potential PET-OMat"}, "ground_state": {"method": "r²SCAN", "program": "dft", "energy_above_hull_meV_per_atom": 14, "magnetic_order": "none"}, "notes_on_the_results": {"notes": ["The direction of the lowest principal value lies 1° from the normal to b and c.", "The conductivity would be 6% higher without four-phonon scattering, and 1% lower in the relaxation-time approximation.", "Our own correction for the longest sound waves, which phono3py's mesh samples poorly, gives 15% of the conductivity.", "The grains' walls are taken to scatter every phonon. The conductivity in grains includes 0.24 W/(m K) of tunnelling, which was calculated again with the walls' scattering added to the modes' widths. The values by axis within one grain include tunnelling.", "Tunnelling isn't calculated again for the mean values without four-phonon scattering and with one isotope of each element, but is held at 0.24 W/(m K).", "By the fitted force constants, the lowest optical mode at Γ is 80 cm⁻¹, moving the atoms mostly along a, with 80% of its kinetic energy on Zn (49% on Zn2 and 31% on Zn1) and 13% on P; and the lowest mode of the waves that double the cell, at q = (0, 0, 1/2), is 50 cm⁻¹, moving the atoms mostly along a, with 68% of its kinetic energy on Zn (43% on Zn1 and 25% on Zn2), 18% on P (10% on P1) and 14% on Ca (13% on Ca2). A mode can be low because its atoms are heavy, so these shares needn't show which atom is held most loosely.", "A separate calculation of its harmonic spectrum, by frozen waves, found no imaginary mode at its own wavevectors.", "The remaining notes are on the crystal's structure and ground state.", "At its size, the gap in r²SCAN is typically 20 to 40% too narrow, by our tests, and can be under half the real one."]}, "run_times": {"this_property": ["Drawing of randomly displaced supercells: 2 s on 4 vCPUs (Intel Xeon).", "r²SCAN single point, 102 runs: from 6 s (42 atoms, 8 k-points) to 32 s (70 atoms, 18 k-points) on 16 vCPUs (AMD EPYC), summing to 23 min.", "r²SCAN single point, 2 runs (56 atoms, 4 k-points): 19 to 23 s each on 4 vCPUs (AMD EPYC).", "r²SCAN DFPT permittivity and Born charges with their ground state (14 atoms, 144 k-points, further k-points of its own for the field's response): 97 s on 16 vCPUs (AMD EPYC).", "phono3py and FourPhonon, phonon Boltzmann transport with three-phonon scattering and randomly sampled four-phonon processes, after a fit of force constants to given forces (14 atoms, 450 three-phonon q-points): 4.0 min on 16 vCPUs (AMD EPYC).", "Together these used 7.6 vCPU-hours."]}}